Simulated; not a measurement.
{"formula": "TlHgICl2", "space_group": "P2_1/m", "property": "orbital make-up of the electronic states", "method": {"name": "r²SCAN+rVV10, with Löwdin's projections of the states", "program": "our DFT code", "known_error": "In our tests on 61 crystals, our DFT code and VASP agreed within 0.05 eV on a centre and 1 point on a share nine times in ten, but another choice of orbitals often changes a share by 10 to 60% of itself, and typically moves a centre by 0.1 eV, or by 0.3 for an early metal's d and 0.7 for a metal's p."}, "notes": ["Our DFT code projects the states on free atoms' orbitals, made orthogonal by Löwdin's method, and our own script averages over energy, so counts and shares are approximate.", "A shell's centre is the mean energy of the middle 80% of its filled states, over all its element's atoms, and its marks are the means around their 10% and 90% points. Its count includes its share of the bonds, so a formally empty shell has one too.", "Energies are from the valence-band top, and states are counted down to −17 eV. A shell may have gaps between its marks, so its centre is a mean and needn't be a level. Weight in a distant band can pull a mark far out, and the centre too.", "The shares of the highest filled and the lowest empty state are means over any states that are degenerate with them. Those within 0.3 eV can differ, since a flatter band nearby can outweigh that state.", "These states are calculated without spin–orbit coupling, which would split Hg 5d, I 5p and Tl 6p.", "The remaining notes are on the crystal's structure and ground state.", "Without spin–orbit coupling, the gap in r²SCAN+rVV10 of a halide of Tl or Pb is typically about 10% too narrow.", "With spin–orbit coupling a gap in r²SCAN+rVV10 is usually too narrow, so it needn't be nearer the real one than the gap without."], "caution": "Some of these results are doubtful; see the notes after them.", "structure": {"cell": {"a": 7.804, "b": 5.497, "c": 7.15, "beta": 92.52}, "sites": [["Tl", "2e", 0.269, 0.25, 0.2773], ["Hg", "2e", 0.0941, 0.25, 0.7879], ["I", "2e", 0.4327, 0.25, 0.7486], ["Cl", "2e", 0.8567, 0.25, 0.5407], ["Cl", "2e", 0.8761, 0.25, 0.0471]], "relaxed_in": "r²SCAN+rVV10", "starting_structure": "a calculated one from the Alexandria database"}, "values": {"filled_shells": {"Tl 6s": {"electrons_per_atom": 2.0, "centre_eV": -3.33, "lower_mark_eV": -4.8, "upper_mark_eV": -0.4}, "Tl 6p": {"electrons_per_atom": 0.9, "centre_eV": null, "lower_mark_eV": null, "upper_mark_eV": -0.7}, "Hg 5d": {"electrons_per_atom": 9.9, "centre_eV": -5.68, "lower_mark_eV": -6.0, "upper_mark_eV": -4.2}, "I 5p": {"electrons_per_atom": 5.2, "centre_eV": -1.01, "lower_mark_eV": -3.6, "upper_mark_eV": -0.2}, "Cl 3p": {"electrons_per_atom": 5.5, "centre_eV": -1.73, "lower_mark_eV": -4.4, "upper_mark_eV": -0.5}}, "shares_within_0.3_eV_of_the_valence_band_top_percent": {"I 5p": 60, "Cl 3p": 24, "Tl 6s": 11, "Hg 5d": 3, "Tl 6p": 2, "the rest": 1}, "shares_within_0.3_eV_of_the_conduction_band_bottom_percent": {"I 5p": 19, "Cl 3p": 18, "Tl 6p": 13, "Hg 5d": 1, "Tl 6s": 1, "the rest": 49}, "shares_of_the_highest_filled_state_percent": {"I 5p": 50, "Cl 3p": 30, "Tl 6s": 15, "Hg 5d": 3, "Tl 6p": 2, "the rest": 1}, "shares_of_the_lowest_empty_state_percent": {"Tl 6p": 19, "Cl 3p": 15, "I 5p": 15, "Hg 5d": 1, "Tl 6s": 1, "the rest": 49}}, "ground_state": {"method": "r²SCAN+rVV10", "program": "our DFT code", "energy_above_hull_meV_per_atom": 40, "magnetic_order": "none"}, "notes_on_the_results": {"notes": ["Part of Tl 6p lies far down, among the s bands, which pull its lower mark down to −13.6 eV, and can pull its centre too, which comes out at −3.99 eV, so neither is given as a value.", "The rest of the states lies in shells that aren't named, such as most elements' outer s, or in no orbital, as between the atoms. At the conduction-band bottom it is so large that the named shells are a poor description. Most metals' empty p shells aren't projected on, so their neighbours' counts and shares take in part of that weight.", "The remaining notes are on the crystal's structure and ground state.", "The crystal's relaxation moved far from the starting structure.", "The crystal's strongest bonds, judged by their lengths, formed layers before its relaxation, and now form a three-dimensional network."]}, "run_times": {"this_property": ["Our DFT code, r²SCAN+rVV10 single point with density of states (10 atoms, 80 k-points, 560-point k-mesh for the density of states): 38 s on 16 vCPUs (Intel Xeon)."]}}